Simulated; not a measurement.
{"formula": "Pd3AgB", "space_group": "Amm2", "property": "electric field gradients and quadrupole couplings", "method": {"name": "r²SCAN", "program": "our DFT code", "known_error": "In our tests on 74 crystals, 83 quadrupole couplings of various elements lay typically 10% from the measured ones, and within 25% four times in five, though small ones can be far off."}, "notes": ["The gradients are for atoms at rest. Vzz is the tensor's principal value of largest size. A coupling is the size of eQVzz/h, for the isotope's tabulated quadrupole moment Q (Stone, IAEA, INDC(NDS)-0833, 2021). A site's number counts its element's sites in the structure's order."], "caution": "Some of these results are doubtful; see the notes after them.", "structure": {"cell": {"a": 2.997, "b": 5.697, "c": 8.304}, "sites": [["Pd", "2a", 0, 0, 0], ["Pd", "4e", 0.5, 0.2502, 0.2321], ["Ag", "2a", 0, 0, 0.4716], ["B", "2a", 0, 0, 0.7602]], "relaxed_in": "r²SCAN", "starting_structure": "a calculated one from the Alexandria database"}, "values": {"sites": {"Pd1": {"Vzz_1e21_V_per_m2": 6.75, "asymmetry": 0.26, "isotope": "105Pd", "quadrupole_coupling_size_MHz": 108, "highest_NQR_line_MHz": 31.9}, "Pd2": {"Vzz_1e21_V_per_m2": -2.64, "asymmetry": 0.59, "isotope": "105Pd", "quadrupole_coupling_size_MHz": 42.1, "highest_NQR_line_MHz": 11.9}, "Ag": {"Vzz_1e21_V_per_m2": 3.1, "asymmetry": 0.25}, "B": {"Vzz_1e21_V_per_m2": 0.29, "asymmetry": 0.75, "Vzz_axis": "along c (towards a neighbouring Pd)", "isotope": "11B", "quadrupole_coupling_size_MHz": 0.284, "highest_NQR_line_MHz": 0.155}}}, "ground_state": {"method": "r²SCAN", "program": "our DFT code", "energy_above_hull_meV_per_atom": 53, "magnetic_order": "none"}, "notes_on_the_results": {"notes": ["By Löwdin's projections, B's p orbital along the axis of Vzz holds 0.78 electrons, and the two across it 0.82 each on average. These counts move charge from anions to cations, so they compare only between sites with like neighbours, and to about 0.03 electron. In our tests an imbalance of under 0.2 electron followed the gradient poorly.", "The gradient at Pd1 and Pd2 is what is left of large parts that cancel. In our repeats of gradients over 0.3 × 10²¹ V/m² that passed our other checks, our DFT code's and VASP's sizes differed by over a quarter at 3 of 36 sites of Pd and 12 of 55 of Pt.", "At Pd1, Pd2 and Ag, a coarser mesh of k-points may change the gradient by up to a quarter, or by 0.04 × 10²¹ V/m² where it is small."]}, "run_times": {"this_property": ["Our DFT code, r²SCAN single point with electric field gradients (5 atoms, 5,632 k-points): 18 s on 16 vCPUs (AMD EPYC).", "Our DFT code, r²SCAN single point with electric field gradients (5 atoms, 2,662 k-points): 39 s on 4 vCPUs (AMD EPYC).", "Our DFT code, r²SCAN single point (5 atoms, 1,300 k-points): 48 s on 4 vCPUs (Intel Xeon).", "Together these used 11 vCPU-minutes."]}}